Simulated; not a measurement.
{"property": "core-level binding energies and their shifts (XPS)", "surface": "bare monoclinic HfO₂(-111)", "species": "pyridine (pyridine), adsorbed whole. Its N is bonded to 1 Hf of the surface.", "structure_from": "r²SCAN+rVV10 in our DFT code relaxed it, after a search with a learned potential. It's the lowest structure found in which the adsorbate stays whole, and its reactions, which may lead lower, weren't searched for. In that functional it lies at -1.52 eV from the clean slab and the free adsorbate.", "series": ["Core levels after adsorption of aromatic rings on bare monoclinic HfO₂(-111), changing the ring", "Core levels after adsorption of pyridine on bare oxides, changing the oxide", "Core levels after adsorption of pyridine on bare HfO₂, changing its form and face", "Core levels after adsorption of pyridine on monoclinic HfO₂(-111), changing how the surface is ended"], "slab": "The slab was cut from the bulk crystal, with 3 trilayers, of which the lowest is held. Its back is bare and relaxed. Here its cell has 72 O, 36 Hf, 5 C, N and 5 H in all, on 1.31 nm², which makes 0.76 of the added species per nm².", "definition": "A binding energy is the energy that takes one electron out of that atom's core shell, with the other electrons relaxed and the nuclei held, as in the main line of an X-ray photoelectron spectrum (XPS). It counts from the clean face's vacuum level, with the substrate's own lines held where they are on the clean face, as spectra are aligned in practice. A measured spectrum counts from the sample's Fermi level, and so lies several eV lower, so it's the distances between the lines here, the substrate's included, that compare with one. A shift is this line less the other, so that a positive one is a higher binding energy. Its initial-state part is the change in the depth of the shell's Kohn–Sham level without a hole, and its final-state part is the rest, which is negative where the hole is better screened. Satellites, multiplets and vibrations are left out.", "method": "Plane-wave PAW DFT in VASP 6.6.1, in r²SCAN, HSE06 and PBEsol, all on that one structure, with a cutoff of 450 eV, real-space projectors, Gaussian smearing of 0.05 eV, the Γ point, and the Coulomb kernel cut off across the vacuum. The PAW files are O, Hf_sv_GW, C, N_GW and H. Each energy is the difference of two self-consistent total energies, with and without the hole (ΔSCF). The hole is spherical and has no spin, and the rest of the core is frozen. The runs have no spin. The electron leaves the slab. Our own classical correction turns the thin slab, with a hole in every cell, into a thick solid with one hole. It treats the hole as a charge in a layered dielectric (after Komsa and Pasquarello, Phys. Rev. Lett. 110, 095505, 2013), whose permittivity is the slab's own answer to a field in r²SCAN. With a hole the bands' fillings are held, with few or no empty bands, so VASP's warnings of too few bands and of their order are expected. The energy is minimised until a step gains under 3 meV, or for at most 16 steps (twice, if those still gain over 30), in PBEsol from the ground state's orbitals, and then in each other functional from the last one's. That aims at the state which grows out of the ground state, though where the hole pulls an empty level down, electrons can drift into it. Charges are Bader's, from critic2, and count the hole's own. They're only a rough guide to a shift, since a hole makes its atom's basin swell, and the border between two atoms of one element moves easily. So a species' gain of Bader electrons overstates what the hole draws from the slab, most of all where its atom is bonded to the surface. A bond here is a distance within about 0.4 Å of the sum of two covalent radii.", "scale": "The calculation gives only differences, so each functional is made to match one measured line of each element, which no shift depends on: N 1s at 405.52 eV in NH3 gas (as given by Jana and Herbert, 2023); C 1s at 290.84 eV in CH4 gas (as given by Wang and Chong, 2025); Hf 4f7/2 at 14.2 eV from the Fermi level in hafnium (as given by the X-Ray Data Booklet), with HSE06 made to match r²SCAN on HfCl4 gas instead; O 1s at 539.9 eV in H2O gas (as given by Ozaki et al., 2016). ", "known_errors": "Our lab check was on OH, water and small molecules on oxides, half of them on TiO₂. r²SCAN missed 14 measured shifts between two lines of one element in one sample by 0.30 eV on average, or 11% of their mean size (HSE06 by 0.31 eV and PBEsol by 0.29 eV), and by 1.1 at most, and had the right sign in 14 of the 14 of 0.2 eV or more. It missed 4 distances between lines of unlike elements by 0.34 eV on average, or 0.16% (HSE06 by 0.26 eV and PBEsol by 0.53 eV), and by 0.5 at most. That met our own marks. It had no case like this one, with such a species on this sort of substrate, so these values' errors may be larger. A transition metal's own line in a compound is less sure: r²SCAN missed 6 measured shifts of Ti, Cr, Fe and Co between gases by 0.45 eV on average, or 18% (HSE06 by 0.30 eV). The scale of Hf is set in a metallic crystal, and carries over to other materials less well. On such scales r²SCAN's binding energies of gases were off from measurements by -0.1 to +0.1 eV for Sn, -1.2 to -0.3 eV for Ti, -1.1 to -0.3 eV for Cr, +0.3 to +0.4 eV for Fe and +0.2 to +0.9 eV for Co (at most 0.3%), and no other element was tested. A distance between such a line and another element's has that error too, and shifts between like compounds should be surer. On the molecules by which we chose the PAW files, r²SCAN's shifts differed on average from those of all-electron PySCF, whose whole core relaxes, by 0.04 eV for N (1%; 8 molecules; 0.02 eV in the final-state part alone), 0.05 eV for C (1%; 10 molecules; 0.03 eV in the final-state part alone), 0.04 eV for Hf (2%; 3 molecules; 0.25 eV in the final-state part alone) and 0.03 eV for O (2%; 8 molecules; 0.05 eV in the final-state part alone). In tests on a few insulators and semiconductors, a line moved by 0.03 eV on average and 0.16 at most with the holes twice as far apart, at the same coverage (21 holes, in PBEsol); by 0.03 eV on average and 0.10 at most with a thicker slab (9 holes, in PBEsol); by 0.01 eV on average and 0.08 at most with a finer k-mesh (15 holes, in PBEsol); by 0.03 eV on average and 0.13 at most with a cutoff of 600 eV and exact projectors (9 holes, in r²SCAN). Between our thin slabs of one compound, the distance of the substrate's own lines from each other varies by up to about 0.4 eV (0.7 in SrTiO₃). No shift of a surface species from a free molecule was checked against measurements, and such a one also has the error of the face's vacuum level. The lines are for this coverage, and include the field of the species in the other cells. In three PBEsol tests outside metals, a quarter of the coverage moved a line by 0.14 to 0.37 eV, or 14 to 27% of the species' change to the vacuum level. A line also depends on its structure: bonds 0.02 Å shorter moved one molecule's Hf 4f by 0.22 eV.", "substrate": {"about": "Its own lines are of a hole on one atom near the clean slab's middle, which is only 4 Å under its outermost atoms, moved by their initial-state shifts to the mean of that element's atoms there.", "binding_energy_eV": {"Hf 4f7/2": {"r²SCAN": 21.57, "HSE06": 21.54, "PBEsol": 21.24}, "O 1s": {"r²SCAN": 535.48, "HSE06": 535.48, "PBEsol": 535.65}}, "standard_deviation_of_those_atoms'_levels_in_r²SCAN_eV": {"Hf": 0.1, "O": 0.33}, "electronic_permittivity_in_the_slab's_middle_in_r²SCAN": 4.5, "change_of_the_vacuum_level_from_the_clean_face's_in_r²SCAN_eV": -1.1}, "lines": [{"line": "N 1s", "atom": "N1", "which_is": "N in pyridine, bonded to 2 C, and to Hf of the surface", "atoms_like_it_with_itself": 1, "bond_lengths_ang": {"C": [1.34, 1.34], "surface Hf": [2.37]}, "height_over_the_clean_face's_outermost_heavy_atom_ang": 1.0, "binding_energy_eV": {"r²SCAN": 405.3, "HSE06": 405.41, "PBEsol": 405.35}, "shifts": [{"from": "free pyridine's N bonded to 2 C", "eV": {"r²SCAN": 0.72, "HSE06": 0.79, "PBEsol": 0.67}, "initial-state_part_in_r²SCAN_eV": 2.17, "final-state_part_in_r²SCAN_eV": -1.45}], "in_r²SCAN": {"bader_charge_without_and_with_the_hole_e": [-1.37, -1.22], "species'_gain_of_bader_electrons_with_the_hole": 0.18, "correction_for_the_hole's_images_already_included_eV": 2.71}}, {"line": "C 1s", "atom": "C2", "which_is": "C in pyridine, bonded to H, N and C", "atoms_like_it_with_itself": 2, "bond_lengths_ang": {"H": [1.09], "N": [1.34], "C": [1.39]}, "height_over_the_clean_face's_outermost_heavy_atom_ang": 1.7, "binding_energy_eV": {"r²SCAN": 291.43, "HSE06": 291.55, "PBEsol": 291.4}, "shifts": [{"from": "free pyridine's C bonded to H, N and C", "eV": {"r²SCAN": 0.09, "HSE06": 0.15, "PBEsol": 0.01}, "initial-state_part_in_r²SCAN_eV": 1.4, "final-state_part_in_r²SCAN_eV": -1.31}], "in_r²SCAN": {"bader_charge_without_and_with_the_hole_e": [0.49, -0.72], "species'_gain_of_bader_electrons_with_the_hole": 0.17, "range_of_the_like_atoms'_initial-state_shifts_from_this_one_eV": [0.0, 0.06], "correction_for_the_hole's_images_already_included_eV": 2.74}}, {"line": "C 1s", "atom": "C3", "which_is": "C in pyridine, bonded to H and 2 C", "atoms_like_it_with_itself": 3, "bond_lengths_ang": {"H": [1.08], "C": [1.38, 1.39]}, "height_over_the_clean_face's_outermost_heavy_atom_ang": 3.1, "binding_energy_eV": {"r²SCAN": 290.9, "HSE06": 290.97, "PBEsol": 290.93}, "shifts": [{"from": "free pyridine's C bonded to H and 2 C (the one at 290.70 eV in r²SCAN, 1.39 and 1.39 Å from its heavy neighbours)", "eV": {"r²SCAN": 0.2, "HSE06": 0.23, "PBEsol": 0.12}, "initial-state_part_in_r²SCAN_eV": 1.31, "final-state_part_in_r²SCAN_eV": -1.11}], "in_r²SCAN": {"bader_charge_without_and_with_the_hole_e": [0.01, -1.24], "species'_gain_of_bader_electrons_with_the_hole": 0.14, "range_of_the_like_atoms'_initial-state_shifts_from_this_one_eV": [-0.01, 0.32], "correction_for_the_hole's_images_already_included_eV": 2.83}}, {"line": "Hf 4f7/2", "atom": "Hf4", "which_is": "surface Hf bonded to 6 O, and to N of the species", "atoms_like_it_with_itself": 1, "bond_lengths_ang": {"O": [2.07, 2.1, 2.12, 2.15, 2.15, 2.21], "species N": [2.37]}, "height_over_the_clean_face's_outermost_heavy_atom_ang": -1.3, "binding_energy_eV": {"r²SCAN": 21.6, "HSE06": 21.58, "PBEsol": 21.26}, "shifts": [{"from": "the substrate's own line", "eV": {"r²SCAN": 0.03, "HSE06": 0.05, "PBEsol": 0.02}, "initial-state_part_in_r²SCAN_eV": -0.01, "final-state_part_in_r²SCAN_eV": 0.04}], "in_r²SCAN": {"bader_charge_without_and_with_the_hole_e": [2.63, 2.77], "correction_for_the_hole's_images_already_included_eV": 2.3}}], "agreement_of_the_functionals": {"shifts_whose_sign_they_agree_on": 2, "shifts_whose_sign_they_disagree_on": 0, "other_shifts_within_0.1_eV_of_zero_in_one_or_more": 2, "their_mean_span": "0.10 eV, or 39% of the shifts' mean size"}, "clean_face's_top_atoms'_binding_energies_in_r²SCAN_eV": ["Hf bonded to 6 O, 1.4 Å deep: 21.67", "Hf bonded to 7 O, 1.4 Å deep: 21.33"], "structure": {"about": "In Å, with z along the outward normal. The atoms with lines are numbered, and the rest of the species and the slab's nearest atoms follow.", "cell_ang": [[11.87, 0.0, 0.0], [-4.945, 11.033, 0.0], [0.0, 0.0, 24.0]], "atoms": ["N1 0.00 0.00 0.00", "C2 -0.25 1.13 0.69", "C3 0.02 -1.22 2.06", "Hf4 0.21 -0.20 -2.35", "C -0.23 -0.05 2.77", "C -0.36 1.14 2.07", "C 0.13 -1.15 0.68", "H -0.31 -0.07 3.85", "H -0.56 2.08 2.57", "H -0.39 2.04 0.11", "H 0.29 -2.05 0.10", "H 0.11 -2.17 2.55", "O -1.76 -0.76 -2.12", "O 1.41 1.35 -3.14", "O 0.62 -2.19 -2.94", "O -0.96 1.60 -2.24", "O 2.19 -0.65 -1.63", "O -0.18 -0.29 -4.52", "O -0.81 4.04 -1.02", "O -1.45 -3.25 -1.02", "O 1.47 -4.20 -1.45", "Hf 0.28 3.25 -2.49", "O 2.13 3.15 -1.47", "Hf -0.38 -4.11 -2.46", "Hf 2.69 -2.67 -2.19", "Hf 0.96 -2.11 -5.04", "Hf -2.95 1.00 -2.23", "Hf 1.12 1.31 -5.29", "Hf 3.30 1.25 -1.94", "O 2.25 -0.54 -5.22"]}, "run_times": ["the ground state of a slab in VASP, in PBEsol and then r²SCAN and then HSE06, with its answer to a field (119 atoms): 3,254 s on 16 vCPUs (AMD EPYC).", "a core hole of a slab in VASP, in PBEsol and then r²SCAN and then HSE06, 4 runs (119 atoms): 1,747 to 2,275 s each on 16 vCPUs (AMD EPYC)."]}